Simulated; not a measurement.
{"formula": "(NH4)2Mn(H2P2O7)2·2H2O", "space_group": "P-1", "property": "band gap", "method": {"name": "HSE06, without phonons or spin–orbit coupling", "program": "dft"}, "notes": ["Excitations within a partly filled d shell can absorb light far below this gap.", "The remaining notes are on the crystal's structure and ground state.", "r²SCAN+U+rVV10 can choose the wrong magnetic order, or give one to a crystal that really has none."], "caution": "The crystal's structure or ground state is in some doubt; see the notes after the results.", "structure": {"cell": {"a": 6.946, "b": 7.309, "c": 7.82, "alpha": 78.63, "beta": 69.38, "gamma": 87.04}, "sites": [["N", "2i", 0.4175, 0.7835, 0.1973], ["H", "2i", 0.1099, 0.2162, 0.6482], ["H", "2i", 0.1233, 0.3464, 0.785], ["H", "2i", 0.2487, 0.4723, 0.035], ["H", "2i", 0.3229, 0.8933, 0.1794], ["H", "2i", 0.3521, 0.6617, 0.1949], ["H", "2i", 0.4373, 0.7727, 0.3236], ["H", "2i", 0.4119, 0.2203, 0.4365], ["H", "2i", 0.4421, 0.1931, 0.9083], ["Mn", "1a", 0, 0, 0], ["P", "2i", 0.153, 0.2346, 0.267], ["P", "2i", 0.267, 0.7096, 0.7359], ["O", "2i", 0.0498, 0.2398, 0.7754], ["O", "2i", 0.0893, 0.7355, 0.645], ["O", "2i", 0.1936, 0.1127, 0.1229], ["O", "2i", 0.2187, 0.1599, 0.4301], ["O", "2i", 0.2439, 0.5123, 0.8459], ["O", "2i", 0.2553, 0.4312, 0.1678], ["O", "2i", 0.2631, 0.8608, 0.8413], ["O", "2i", 0.4579, 0.7302, 0.5517]], "relaxed_in": "r²SCAN+U+rVV10 (U = 1.7 eV on Mn)", "starting_structure": "a measured one from the Crystallography Open Database"}, "values": {"band_gap_eV": 5.23, "gap_type": "direct", "valence_top_at": "Γ", "conduction_bottom_at": "Γ", "least_direct_gap_eV": 5.23, "sizes_of_the_largest_moments_within_atomic_spheres_μB": {"Mn": 4.28}}, "ground_state": {"method": "r²SCAN+U+rVV10", "program": "dft", "energy_above_hull_meV_per_atom": 5, "band_gap_eV": 4.02, "magnetic_order": "ferromagnetic", "kind_of_order_is_decided_in_this_method": false}, "notes_on_the_results": {"notes": ["Both edges belong to the majority spin.", "The remaining notes are on the crystal's structure and ground state.", "Its volume ends 5% smaller than in the measured structure from which it began. The calculation leaves out thermal and zero-point expansion.", "The magnetic order is undecided, since the lowest states are too close to rank with confidence.", "The gap depends on the order: in r²SCAN+U+rVV10 and on the same k-points, another state, with opposed spins and no net moment, has a gap that is 0.08 eV wider."], "on_the_method": {"known_error": "We have no test on such salts of divalent manganese, and in our tests on ten ionic halides without moments, to which it gave 4 to 6 eV, HSE06 was 1.1 to 2.6 eV narrower than the measured band gap."}}, "run_times": {"this_property": ["HSE06 single point with band energies (39 atoms, 18 k-points, bands at 6 k-points, spin-polarised): 46 s on 16 vCPUs (AMD EPYC)."]}}